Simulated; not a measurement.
{"formula": "LaAu2Ge2", "space_group": "I4/mmm", "property": "relaxed structure and ground state", "method": {"name": "PBE", "program": "dft", "in_general": "The crystal is relaxed with density functional theory in a plane-wave PAW code, using PBE, a GGA functional, with spin. DFT starts from a learned potential's guess (PET-MAD or PET-OMat) where that lies near the starting structure, and from the starting structure too where the guess goes far. A few collinear magnetic orders are tried wherever a moment survives, and the relaxation keeps the starting symmetry unless such an order lowers it. All this is at 0 K, for perfectly ordered crystals, without zero-point energy, spin–orbit coupling, a Hubbard U or long-range dispersion forces."}, "structure": {"cell": {"a": 4.499, "c": 10.586}, "sites": [["La", "2a", 0, 0, 0], ["Au", "4d", 0, 0.5, 0.25], ["Ge", "4e", 0, 0, 0.3823]], "relaxed_in": "PBE", "starting_structure": "a calculated one from the Alexandria database", "before_relaxation": {"space_group": "I4/mmm", "cell": {"a": 4.516, "c": 10.514}, "sites": [["La", "2a", 0, 0, 0], ["Au", "4d", 0, 0.5, 0.25], ["Ge", "4e", 0, 0, 0.3815]]}}, "values": {"volume_Å3_per_atom": 21.43, "density_g_per_cm3": 10.51, "formation_energy_eV_per_atom": -0.611, "band_gap_eV": 0.0, "magnetic_order": "none"}, "notes_on_the_results": {"notes": ["Relaxed LaAu₂Ge₂: space group I4/mmm, 5 atoms in the primitive cell, 21.43 Å³ per atom, 10.51 g/cm³", "Neighbours: La has 8 Ge at 3.42 Å and 8 Au at 3.47 Å [2 more Ge at 4.05 Å]. Au has 4 Ge at 2.65 Å, 4 Au at 3.18 Å and 4 La at 3.47 Å. Ge has 1 Ge at 2.49 Å, 4 Au at 2.65 Å and 4 La at 3.42 Å [1 more La at 4.05 Å].", "Formation energy: −0.611 eV per atom, from double hcp La (space group P6_3/mmc), fcc Au (space group Fm-3m) and Ge (space group Fd-3m).", "Magnetism: no moments. No lower state came from starting with parallel or opposed spins.", "Band gap (PBE): none, so it is a metal. The density of states at the Fermi level, averaged over about 0.1 eV, is 0.30 per eV per atom."]}, "run_times": {"this_calculation": ["The learned potential PET-MAD, first guess at the structure, which DFT may not use (5 atoms): 12 s on 4 vCPUs (Intel Xeon).", "PBE single point, 9 runs: from 4 s (5 atoms, 75 k-points, spin-polarised) to 17 s (10 atoms, 144 k-points, spin-polarised, light settings) on 4 vCPUs (AMD EPYC), summing to 79 s.", "PBE relaxation (5 atoms, 400 k-points, 6 steps): 9 s on 4 vCPUs (AMD EPYC).", "PBE single point with band energies (5 atoms, 400 k-points, bands at 199 k-points): 16 s on 4 vCPUs (AMD EPYC).", "Together these used 7.7 vCPU-minutes."]}}